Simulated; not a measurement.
{"formula": "Li4RuSbO6", "space_group": "C2", "property": "altermagnetism and spin splitting", "method": {"name": "r²SCAN", "program": "dft", "known_error": "Its classing of a given order agreed with a second analysis for all 137 antiferromagnets in our tests, so it is as sure as the calculated order and structure."}, "notes": ["In the calculated order, spins are opposed in all of the Ru–Ru pairs at 5.12 Å and in none at 5.20 Å. The real crystal's pattern can be another.", "The values leave out spin–orbit coupling.", "The remaining notes are on the crystal's structure and ground state.", "The magnetic orders were compared without spin–orbit coupling, which is strong on Ru, and can change which is lowest.", "r²SCAN can choose the wrong magnetic order, or give one to a crystal that really has none."], "caution": "The crystal's structure or ground state is in some doubt; see the notes after the results.", "values": {"is_altermagnet": false, "largest_spin_moment_within_a_sphere_μB": 0.62}, "structure": {"cell": {"a": 5.25, "b": 8.98, "c": 5.124, "beta": 110.16}, "sites": [["Li", "2a", 0, 0, 0], ["Li", "2a", 0, 0.3185, 0], ["Li", "2a", 0, 0.6849, 0], ["Li", "2b", 0, 0.1678, 0.5], ["Ru", "2b", 0, 0.8356, 0.5], ["Sb", "2b", 0, 0.4986, 0.5], ["O", "4c", 0.2299, 0.6612, 0.7344], ["O", "4c", 0.2422, 0.3431, 0.7372], ["O", "4c", 0.2431, 0.4914, 0.2719]], "relaxed_in": "r²SCAN", "starting_structure": "a calculated one from the Open Quantum Materials Database"}, "ground_state": {"method": "r²SCAN", "program": "dft", "energy_above_hull_meV_per_atom": 28, "magnetic_order": "antiferromagnetic"}, "notes_on_the_results": {"notes": ["It isn't an altermagnet, since a translation takes one spin's atoms to the other's, which makes the two spins' bands the same at every k-point. None of the orders that were searched is one.", "The remaining notes are on the crystal's structure and ground state.", "Without a U, the gap in r²SCAN of a compound with moments on an open d shell can be several times too narrow."]}}